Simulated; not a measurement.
{"formula": "LaGeS3", "space_group": "P2_1/c", "property": "relaxed structure and formation energy", "method": {"name": "r²SCAN", "program": "dft", "known_error": "On compounds other than oxides and halides in our tests, it missed measured formation enthalpies by 0.06 eV per atom and volumes by 1.6% on average. Its competing phases and elements may have used any of our builds. Put on one zero, their energies agreed within 0.13 meV per atom in nine of ten, but about one magnetic run in fifty ended in another state."}, "notes": ["A learned potential took the relaxation's first steps, and DFT finished it. No distortion of lower symmetry was looked for, except any that an order of spins or orbitals brings, so the crystal may be unstable against one.", "The hull is built from a list of measured and predicted phases of these elements, in the same method. Most of those were relaxed by a learned potential and then loosely by DFT, which in a few left the potential's cell as it was.", "A label such as S1 counts that element's sites, in the structure's order.", "The formation energy is relative to double hcp La, diamond Ge and orthorhombic S₈.", "Our list of phases has no other structure of this formula, so none was compared.", "The gap in r²SCAN is typically 20 to 30% too narrow, by our tests."], "structure": {"cell": {"a": 6.782, "b": 7.669, "c": 11.247, "beta": 124.44}, "sites": [["La", "4e", 0.2139, 0.1254, 0.2528], ["Ge", "4e", 0.1502, 0.604, 0.0711], ["S", "4e", 0.0697, 0.1801, 0.9298], ["S", "4e", 0.2921, 0.6878, 0.9452], ["S", "4e", 0.4193, 0.0198, 0.777]], "relaxed_in": "r²SCAN", "before_relaxation": {"source": "a calculated one from the Alexandria database", "space_group": "P2_1/c", "cell": {"a": 6.828, "b": 7.688, "c": 11.252, "beta": 124.65}, "sites": [["La", "4e", 0.2164, 0.1259, 0.2532], ["Ge", "4e", 0.1525, 0.6041, 0.0725], ["S", "4e", 0.0691, 0.179, 0.929], ["S", "4e", 0.2925, 0.6877, 0.9445], ["S", "4e", 0.4245, 0.0215, 0.78]]}}, "values": {"formation_energy_eV_per_atom": -1.458, "energy_above_hull_meV_per_atom": 21, "cohesive_energy_eV_per_atom": 4.79, "band_gap_eV": 2.31, "gap_is_direct": false, "least_direct_gap_eV": 2.43, "density_g_per_cm3": 4.24, "volume_Å3_per_atom": 24.12, "magnetic_order": "none", "dimensions_of_bonding": 3, "is_polar": false, "nearest_neighbours_Å": {"Ge–S": 2.19, "La–S": 2.91}, "neighbours": {"La": "8 S at 2.91 to 3.21 Å", "Ge": "3 S (1 at 2.19, 1 at 2.21 and 1 at 2.22 Å) and 1 Ge at 2.36 Å [GeS₃, with angles of 108, 113 and 119°]", "S1": "1 Ge at 2.22 Å and 3 La (1 at 2.99, 1 at 3.06 and 1 at 3.21 Å)", "S2": "1 Ge at 2.21 Å and 3 La (1 at 3.07 and 2 at 3.18 Å)", "S3": "1 Ge at 2.19 Å and 2 La at 2.91 and 3.00 Å"}, "shortest_distances_of_other_pairs_Å": {"La–Ge": 3.59}, "lowest_mixture_of_other_formulas": [{"formula": "La4Ge3S12", "space_group": "R3c", "share_of_atoms": 0.95, "formation_energy_eV_per_atom": -1.557, "structure_is_from": "the Materials Project"}, {"formula": "Ge", "share_of_atoms": 0.05}], "energy_above_that_mixture_meV_per_atom": 21}, "notes_on_the_results": {"notes": ["Through its 8 S, La shares edges with 4 La and 2 Ge, and corners with 6 La and 4 Ge. Through its 3 S, Ge shares edges with 2 La, and corners with 4 La.", "The relaxed crystal is itself among the listed phases, one from Alexandria.", "No moments survive from a start with parallel spins.", "The band gap is indirect, from Γ to the zone-boundary point k = (0.5, 0, 0). The least direct gap lies at Γ. Here k is in the reciprocal axes of the conventional cell."]}, "run_times": {"relaxation_and_ground_state": ["The learned potential PET-MAD, first guess at the structure, which DFT may not use (20 atoms): 9 s on 4 vCPUs (AMD EPYC).", "r²SCAN single point (20 atoms, 24 k-points, spin-polarised): 31 s on 4 vCPUs (AMD EPYC).", "r²SCAN single point (20 atoms, 90 k-points): 10 s on 16 vCPUs (AMD EPYC).", "r²SCAN relaxation (20 atoms, 24 k-points, 5 steps): 13 s on 16 vCPUs (AMD EPYC).", "r²SCAN single point with band energies (20 atoms, 24 k-points, bands at 70 k-points): 13 s on 16 vCPUs (AMD EPYC).", "r²SCAN single point with band energies (20 atoms, 24 k-points, bands at 10 k-points): 16 s on 4 vCPUs (AMD EPYC).", "Together these used 13 vCPU-minutes."]}}